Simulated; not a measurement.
{"formula": "Yb2ScNbO6", "space_group": "Fm-3m", "property": "effective masses", "method": {"name": "r²SCAN without spin–orbit coupling or phonons, as the bare bands' conductivity masses, averaged over each edge's carriers at 300 K", "program": "The DFT code and BoltzTraP2 26.3.1"}, "notes": ["The distance to the next band is the least at one k-point, among the states within 0.1 eV of the edge.", "Spin–orbit coupling on its heavy atoms can change the masses markedly.", "Values are capped at 50 mₑ. A heavier mass is only rough, and the interpolation's noise can make it far too light.", "r²SCAN puts ytterbium's filled 4f states too high, so the holes here may be theirs where a real crystal's aren't.", "The remaining notes are on the crystal's structure and ground state.", "r²SCAN binds trivalent Yb too weakly, by about 0.6 eV for each Yb atom beyond its usual error, and divalent YbCl₂ by 0.4, in our tests against measurement.", "r²SCAN puts ytterbium's filled 4f states too high, so the real gap may be much wider than r²SCAN's.", "With spin–orbit coupling a gap in r²SCAN is usually too narrow, so it needn't be nearer the real one than the gap without."], "caution": "Some of these results are doubtful; see the notes after them.", "structure": {"cell": {"a": 8.001}, "sites": [["Yb", "8c", 0.25, 0.25, 0.25], ["Sc", "4a", 0, 0, 0], ["Nb", "4b", 0.5, 0.5, 0.5], ["O", "24e", 0.2543, 0, 0]], "relaxed_in": "r²SCAN", "starting_structure": "a calculated one from the Alexandria database"}, "values": {"electron_mass_mₑ": 0.6, "electron_density_of_states_mass_mₑ": 1.4, "effective_density_of_conduction_states_at_300_K_per_cm3": 4e+19, "conduction_bottom_at": "Γ", "distance_to_the_next_conduction_band_eV": 0.0, "hole_mass_mₑ": "over 50", "hole_density_of_states_mass_mₑ": "over 50", "valence_top_at": "Γ", "distance_to_the_next_valence_band_eV": 0.0}, "ground_state": {"method": "r²SCAN", "program": "dft", "energy_above_hull_meV_per_atom": 218, "magnetic_order": "none"}, "notes_on_the_results": {"notes": ["Three bands meet at the conduction bottom, to within 5 meV.", "Holes, whose edge lies at Γ: 110 mₑ in all directions. Their density-of-states mass, with all bands and valleys, is 140 mₑ. Six bands meet at the edge, to within 5 meV.", "The gap of these bands, 0.17 eV, is well under HSE06's, 1.93, so their edges may be other states than the real ones, or have other shapes.", "The remaining notes are on the crystal's structure and ground state.", "Another structure of this formula, one built by analogy with a form of Ca₂ScNbO₆, in space group P2_1/c, lies 197 meV per atom below the crystal.", "Spin–orbit coupling takes the ground state's density of states at the Fermi level from 0.00 to 2.30 per eV per atom."], "on_the_method": {"known_error": "We have no test on bands as narrow as its holes', whose masses depend strongly on the functional, and whose real carriers often hop as small polarons."}}, "run_times": {"this_property": ["r²SCAN single point with band energies, 5 runs (10 atoms, 6×6×6 k-mesh): from 5 s (bands at 1 k-point) to 18 s (bands at 22 k-points) on 4 vCPUs (Intel Xeon), summing to 59 s.", "r²SCAN single point with band energies, 2 runs (10 atoms, 6×6×6 k-mesh, bands at 320 k-points): 13 to 15 s each on 16 vCPUs (Intel Xeon).", "BoltzTraP2, band interpolation and Boltzmann transport (10 atoms, 17 bands, 235 irreducible k-points): 18 s on 4 vCPUs (AMD EPYC).", "Together these used 13 vCPU-minutes."]}}